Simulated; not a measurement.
{"molecule": "Ru(allyl)I(CO)2", "what": "How (allyl)dicarbonyliodoruthenium ionises, takes up an electron and breaks into ions, in the gas", "formula": "C5H5IO2Ru", "ligands": {"allyl": "allyl", "CO": "carbonyl"}, "about": "Each species is calculated as one molecule in vacuum, in its lowest form found. Molecules are chosen to fill series, and some have never been made.", "series": ["The ions of Ru(allyl)(CO)2X, in the gas", "The ions of Ru(allyl)I(CO)ₙ, in the gas", "Ions by the loss of allyl from Ru(allyl)(CO)2X, in the gas", "Ions by the loss of allyl from Ru(allyl)I(CO)ₙ, in the gas", "Ions by the loss of X from Ru(allyl)(CO)2X, in the gas", "Ions by the loss of I from Ru(allyl)I(CO)ₙ, in the gas", "Ions by the loss of CO from Ru(allyl)(CO)2X, in the gas", "Ions by the loss of CO from Ru(allyl)I(CO)ₙ, in the gas"], "method": {"program": "PySCF 2.15.1, with density fitting. Our own code converges most of its orbitals, by direct minimisation, moves the atoms, and does some of its sums in a faster order.", "structures": "Relaxed in ωB97X-D3(BJ) and def2-TZVP (def2-SVP on C and H past 12 atoms), with core potentials beyond Kr, and with diffuse s and p functions for an anion. Differences of its forces gave the harmonic vibrations. Hirshfeld's charges and spins rest on spherical, spin-restricted Hartree–Fock atoms in their ground configurations, with fractional fillings.", "search": "A neutral's shapes, conformers and spins were searched with the learned potential OrbMol-v2, and then with DFT. Each ion was relaxed in its likely spins, first in def2-SVP, from the neutral's structure, from forms that the potential proposed and, with up to 8 atoms, from stretched and bent ones. It's the lowest form that any start reached, even if its bonds changed. Other isomers weren't searched for, and may lie lower.", "energies": "Differences of single points on those structures, with all electrons and scalar relativity (X2C), in x2c-TZVPPall with diffuse s, p and d functions (on H, x2c-TZVPall with a diffuse s). Each electronic state is the lowest found in ωB97X-D3(BJ), and the other methods start from it. Open shells are unrestricted, and so is a singlet where that was found to lower it. The main method is ωB97M-V, whose VV10 term is added after convergence, and B2GP-PLYP is a double hybrid. Each species has the spin that is lowest in ωB97M-V, unless all three other functionals put another lower. PBE0, and r²SCAN more so, tend to spread a hole or an extra electron too widely, which makes such ions too stable. An anion counts only if it holds its electron, in ωB97M-V and at its own structure, since the energy of one that doesn't depends on the basis.", "shared_terms": "Every method's value includes the same spin–orbit shift, from two-component X2C with Boettger's screening, in a split-valence basis, with 30% exact and 70% non-collinear Slater exchange, whose spin part is scaled where a transition metal's spin would otherwise change. In tests that scaling itself lowered a state by up to 0.14 eV (2% of an ionisation energy), and which states had it isn't recorded. The shift can also miss much of a degenerate level's lowering, which matters most in small radicals of heavy metals. Adiabatic values and thresholds are for 0 K, with the same unscaled zero-point energies. Vertical ones have none. An affinity is positive where the anion lies below the neutral.", "neutrals_whose_search_was_refined_in_PBE0-D3(BJ)_in_dft": ["RuI(CO)2", "allyl", "Ru(allyl)(CO)2", "CO"]}, "checks_against_measurements": ["On 24 measured vertical ionisation energies of transition metals' compounds (d⁰ and d¹⁰ halides and oxides, metallocenes and two carbonyls), ωB97M-V is off by a mean of 0.22 eV (2.3%), which passes the limit of 5% that was set beforehand, as do its trends. It had no case like this one, so this counts as unchecked.", "On 23 measured adiabatic ionisation energies of transition metals' compounds (small oxides, carbonyls, Cp compounds and three monofluorides), ωB97M-V is off by a mean of 0.22 eV (2.9%), which passes the limit of 5% that was set beforehand, as do its trends. It had no case like this one, so this counts as unchecked.", "On 36 measured adiabatic electron affinities of transition metals' compounds (mostly oxides and carbonyls, with only two halides), ωB97M-V is off by a mean of 0.20 eV (9.8%), which passes the limit of 12% that was set beforehand, as do its trends. It had no case like this one, so this counts as unchecked.", "On 14 measured vertical detachment energies (two thirds of them of metal halides' closed-shell anions), ωB97M-V is off by a mean of 0.13 eV (2.7%), but that is too few to judge. It gave no value for 1 more. Its mean signed error is -2.0%, and its largest is 0.22 eV. Its differences between related molecules are 17% off, and 5 of the 5 that are clearly not zero have the right sign. The other methods' mean errors are PBE0-D3(BJ) 11.1% on 14, r²SCAN-D4 15.0% on 14, B2GP-PLYP-D3(BJ) 5.4% on 14, CCSD(T) 1.2% on 14.", "On 16 measured thresholds of dissociative ionisation (of halomethanes, three hydrides and three carbonyls), ωB97M-V is off by a mean of 0.25 eV (2.1%), which passes the limit of 3% that was set beforehand, as do its trends. It had no case like this one, so this counts as unchecked.", "Vertical affinities and the other thresholds have no check of their own."], "check_of_the_search": "120 of these molecules, of up to 25 atoms, were drawn at random and calculated again from other starts, with twice the search. Of 63 main-group ones, 59 kept their ionisation energies and adiabatic affinity within 0.05 eV (about 0.5% of an ionisation energy), and in 1 a value changed by over 0.2 eV or only one search found the ion. Of 57 with a transition metal, 54 kept their ionisation energies and adiabatic affinity within 0.05 eV (about 0.5% of an ionisation energy), and in none a value changed by over 0.2 eV or only one search found the ion.", "check_in_a_second_code": "Psi4 1.11 repeated ωB97M-V's single points for 56 small molecules drawn at random, from its own first guess and with no search for the electronic state. Of 99 adiabatic ionisation energies and affinities, 88 agree within 0.02 eV (about 0.2% of an ionisation energy, or 1% of an affinity), and 9 differ by over 0.1 eV. In 8 of those Psi4's total energies are the higher, as they would be if it stopped in a higher state. The median difference is 0.3 meV. ", "doubts": ["ωB97X-D3(BJ)'s bonds from iodine to heavy atoms are often 1 to 2% shorter than PBE0-D3(BJ)'s, and probably too short and stiff. We estimate that this lowers every method's vertical affinity and detachment energy by about 0.05 eV for each iodine, and by up to 0.3 eV (10 to 17%) in SnI4.", "Some of these results are doubtful; see the notes after them."], "ionisation": {"vertical_ionisation_energy": {"eV": {"ωB97M-V": 7.97, "PBE0-D3(BJ)": 7.91, "r²SCAN-D4": 7.87, "B2GP-PLYP-D3(BJ)": 7.91}, "agreement": "They agree on its sign, and span 0.10 eV (1% of ωB97M-V's).", "of_which_eV": {"spin–orbit": -0.13}}, "adiabatic_ionisation_energy": {"eV": {"ωB97M-V": 7.85, "PBE0-D3(BJ)": 7.82, "r²SCAN-D4": 7.81, "B2GP-PLYP-D3(BJ)": 7.82}, "agreement": "They agree on its sign, and span 0.04 eV (1% of ωB97M-V's).", "of_which_eV": {"zero-point": 0.01, "spin–orbit": -0.08}}, "the_ion's_relaxation_from_the_neutral's_structure_in_ωB97M-V_eV": -0.17, "the_orbital_that_is_emptied_in_ωB97M-V": {"percent_on": {"I 5p": 77, "Ru 4d": 16, "C 2p": 5}, "rms_radius_Å": 1.9, "without_that_electron_it_is_a": "doublet"}}, "attachment": {"vertical_electron_affinity": {"eV": {"ωB97M-V": 1.5, "PBE0-D3(BJ)": 1.52, "r²SCAN-D4": 1.52, "B2GP-PLYP-D3(BJ)": 1.6}, "agreement": "They agree on its sign, and span 0.10 eV (7% of ωB97M-V's).", "of_which_eV": {"spin–orbit": -0.02}}, "adiabatic_electron_affinity": {"eV": {"ωB97M-V": 2.07, "PBE0-D3(BJ)": 2.06, "r²SCAN-D4": 2.11, "B2GP-PLYP-D3(BJ)": 2.05}, "agreement": "They agree on its sign, and span 0.06 eV (3% of ωB97M-V's).", "of_which_eV": {"zero-point": 0.05, "spin–orbit": -0.02}}, "anion's_vertical_detachment_energy": {"eV": {"ωB97M-V": 2.68, "PBE0-D3(BJ)": 2.7, "r²SCAN-D4": 2.7, "B2GP-PLYP-D3(BJ)": 2.68}, "agreement": "They agree on its sign, and span 0.02 eV (1% of ωB97M-V's).", "of_which_eV": {"spin–orbit": -0.04}}, "the_ion's_relaxation_from_the_neutral's_structure_in_ωB97M-V_eV": -0.53, "the_extra_electron's_orbital_in_the_relaxed_anion_in_ωB97M-V": {"percent_on": {"Ru 4d": 51, "I 5p": 22, "C 2p": 11, "Ru 5s": 6}, "rms_radius_Å": 2.0, "without_that_electron_it_is_a": "singlet"}}, "breaking": {"a_threshold_is": "The least energy that an electron has to bring, for two parts at rest in their lowest forms. An ion can appear later than that, since no barrier or rate of breaking is calculated, and attachment happens only at the molecule's resonances, which aren't calculated either. A negative threshold means that the step gives out energy. To break a bond into neutrals or an ion pair, an electron usually has to excite the molecule first, which can take several eV more than the energy given. Only the breaks that are listed were calculated, and another, such as one within a ligand or the loss of H2 or HX, may need less.", "breaks": [{"parts": [{"species": "RuI(CO)2", "name": "dicarbonyliodoruthenium", "spins": {"RuI(CO)2": "doublet", "RuI(CO)2⁺": "singlet", "RuI(CO)2⁻": "singlet"}, "in_ωB97M-V_eV": {"adiabatic ionisation energy": 8.34, "adiabatic electron affinity": 2.6}}, {"species": "allyl", "name": "allyl radical", "spins": {"allyl": "doublet", "allyl⁺": "singlet", "allyl⁻": "singlet"}, "in_ωB97M-V_eV": {"adiabatic ionisation energy": 8.01, "adiabatic electron affinity": 0.49}}], "thresholds": [{"bond dissociation energy at 0 K": "Ru(allyl)I(CO)2 → RuI(CO)2 + allyl", "eV": {"ωB97M-V": 2.46, "PBE0-D3(BJ)": 2.37, "r²SCAN-D4": 2.33, "B2GP-PLYP-D3(BJ)": 2.71}, "agreement": "They agree on its sign, and span 0.38 eV (15% of ωB97M-V's).", "of_which_eV": {"zero-point": -0.16, "spin–orbit": 0.0}}, {"dissociative ionisation": "e⁻ + Ru(allyl)I(CO)2 → RuI(CO)2⁺ + allyl + 2 e⁻", "eV": {"ωB97M-V": 10.8, "PBE0-D3(BJ)": 10.78, "r²SCAN-D4": 10.74, "B2GP-PLYP-D3(BJ)": 11.03}, "agreement": "They agree on its sign, and span 0.29 eV (3% of ωB97M-V's).", "of_which_eV": {"zero-point": -0.14, "spin–orbit": -0.02}, "dissociation_energy_of_Ru(allyl)I(CO)2⁺_into_these_in_ωB97M-V_eV": 2.95}, {"dissociative ionisation": "e⁻ + Ru(allyl)I(CO)2 → RuI(CO)2 + allyl⁺ + 2 e⁻", "eV": {"ωB97M-V": 10.47, "PBE0-D3(BJ)": 10.56, "r²SCAN-D4": 10.64, "B2GP-PLYP-D3(BJ)": 10.68}, "agreement": "They agree on its sign, and span 0.21 eV (2% of ωB97M-V's).", "of_which_eV": {"zero-point": -0.1, "spin–orbit": 0.0}, "dissociation_energy_of_Ru(allyl)I(CO)2⁺_into_these_in_ωB97M-V_eV": 2.62}, {"dissociative attachment": "e⁻ + Ru(allyl)I(CO)2 → RuI(CO)2⁻ + allyl", "eV": {"ωB97M-V": -0.14, "PBE0-D3(BJ)": -0.29, "r²SCAN-D4": -0.43, "B2GP-PLYP-D3(BJ)": -0.46}, "agreement": "They agree on its sign, and span 0.32 eV (229% of ωB97M-V's).", "of_which_eV": {"zero-point": -0.16, "spin–orbit": 0.02}, "dissociation_energy_of_Ru(allyl)I(CO)2⁻_into_these_in_ωB97M-V_eV": 1.93}, {"dissociative attachment": "e⁻ + Ru(allyl)I(CO)2 → RuI(CO)2 + allyl⁻", "eV": {"ωB97M-V": 1.97, "PBE0-D3(BJ)": 1.97, "r²SCAN-D4": 1.99, "B2GP-PLYP-D3(BJ)": 2.24}, "agreement": "They agree on its sign, and span 0.27 eV (14% of ωB97M-V's).", "of_which_eV": {"zero-point": -0.24, "spin–orbit": 0.0}, "dissociation_energy_of_Ru(allyl)I(CO)2⁻_into_these_in_ωB97M-V_eV": 4.04}, {"ion pair": "e⁻ + Ru(allyl)I(CO)2 → RuI(CO)2⁻ + allyl⁺ + e⁻", "eV": {"ωB97M-V": 7.87, "PBE0-D3(BJ)": 7.9, "r²SCAN-D4": 7.88, "B2GP-PLYP-D3(BJ)": 7.51}, "agreement": "They agree on its sign, and span 0.39 eV (5% of ωB97M-V's).", "of_which_eV": {"zero-point": -0.1, "spin–orbit": 0.02}}]}, {"parts": [{"species": "Ru(allyl)(CO)2", "name": "(allyl)dicarbonylruthenium", "spins": {"Ru(allyl)(CO)2": "doublet", "Ru(allyl)(CO)2⁺": "singlet", "Ru(allyl)(CO)2⁻": "singlet"}, "in_ωB97M-V_eV": {"adiabatic ionisation energy": 7.23, "adiabatic electron affinity": 1.54}}, {"species": "I", "name": "iodine atom", "spins": {"I": "doublet", "I⁺": "triplet", "I⁻": "singlet"}, "in_ωB97M-V_eV": {"adiabatic ionisation energy": 10.32, "adiabatic electron affinity": 2.92}}], "thresholds": [{"bond dissociation energy at 0 K": "Ru(allyl)I(CO)2 → Ru(allyl)(CO)2 + I", "eV": {"ωB97M-V": 2.05, "PBE0-D3(BJ)": 2.16, "r²SCAN-D4": 2.25, "B2GP-PLYP-D3(BJ)": 2.29}, "agreement": "They agree on its sign, and span 0.24 eV (12% of ωB97M-V's).", "of_which_eV": {"zero-point": -0.05, "spin–orbit": -0.28}}, {"dissociative ionisation": "e⁻ + Ru(allyl)I(CO)2 → Ru(allyl)(CO)2⁺ + I + 2 e⁻", "eV": {"ωB97M-V": 9.27, "PBE0-D3(BJ)": 9.47, "r²SCAN-D4": 9.58, "B2GP-PLYP-D3(BJ)": 9.55}, "agreement": "They agree on its sign, and span 0.31 eV (3% of ωB97M-V's).", "of_which_eV": {"zero-point": -0.02, "spin–orbit": -0.28}, "dissociation_energy_of_Ru(allyl)I(CO)2⁺_into_these_in_ωB97M-V_eV": 1.42}, {"dissociative ionisation": "e⁻ + Ru(allyl)I(CO)2 → Ru(allyl)(CO)2 + I⁺ + 2 e⁻", "eV": {"ωB97M-V": 12.37, "PBE0-D3(BJ)": 12.52, "r²SCAN-D4": 12.64, "B2GP-PLYP-D3(BJ)": 12.56}, "agreement": "They agree on its sign, and span 0.27 eV (2% of ωB97M-V's).", "of_which_eV": {"zero-point": -0.05, "spin–orbit": -0.49}, "dissociation_energy_of_Ru(allyl)I(CO)2⁺_into_these_in_ωB97M-V_eV": 4.52}, {"dissociative attachment": "e⁻ + Ru(allyl)I(CO)2 → Ru(allyl)(CO)2⁻ + I", "eV": {"ωB97M-V": 0.51, "PBE0-D3(BJ)": 0.5, "r²SCAN-D4": 0.43, "B2GP-PLYP-D3(BJ)": 0.1}, "agreement": "They agree on its sign, and span 0.41 eV (80% of ωB97M-V's).", "of_which_eV": {"zero-point": -0.11, "spin–orbit": -0.27}, "dissociation_energy_of_Ru(allyl)I(CO)2⁻_into_these_in_ωB97M-V_eV": 2.58}, {"dissociative attachment": "e⁻ + Ru(allyl)I(CO)2 → Ru(allyl)(CO)2 + I⁻", "eV": {"ωB97M-V": -0.88, "PBE0-D3(BJ)": -0.8, "r²SCAN-D4": -0.75, "B2GP-PLYP-D3(BJ)": -0.62}, "agreement": "They agree on its sign, and span 0.26 eV (30% of ωB97M-V's).", "of_which_eV": {"zero-point": -0.05, "spin–orbit": 0.02}, "dissociation_energy_of_Ru(allyl)I(CO)2⁻_into_these_in_ωB97M-V_eV": 1.19}, {"ion pair": "e⁻ + Ru(allyl)I(CO)2 → Ru(allyl)(CO)2⁺ + I⁻ + e⁻", "eV": {"ωB97M-V": 6.35, "PBE0-D3(BJ)": 6.51, "r²SCAN-D4": 6.58, "B2GP-PLYP-D3(BJ)": 6.63}, "agreement": "They agree on its sign, and span 0.28 eV (4% of ωB97M-V's).", "of_which_eV": {"zero-point": -0.02, "spin–orbit": 0.03}}]}, {"parts": [{"species": "Ru(allyl)I(CO)", "name": "(allyl)(carbonyl)iodoruthenium", "spins": {"Ru(allyl)I(CO)": "singlet", "Ru(allyl)I(CO)⁺": "doublet", "Ru(allyl)I(CO)⁻": "doublet"}, "in_ωB97M-V_eV": {"adiabatic ionisation energy": 7.99, "adiabatic electron affinity": 2.0}}, {"species": "CO", "name": "carbon monoxide", "spins": {"CO": "singlet", "CO⁺": "doublet"}, "in_ωB97M-V_eV": {"adiabatic ionisation energy": 14.21}, "notes": ["No form of CO⁻ was found that holds its electron and lies less than 1 eV above CO, in ωB97X-D3(BJ) and without zero-point energy."]}], "thresholds": [{"bond dissociation energy at 0 K": "Ru(allyl)I(CO)2 → Ru(allyl)I(CO) + CO", "eV": {"ωB97M-V": 1.25, "PBE0-D3(BJ)": 1.42, "r²SCAN-D4": 1.51, "B2GP-PLYP-D3(BJ)": 1.32}, "agreement": "They agree on its sign, and span 0.26 eV (21% of ωB97M-V's).", "of_which_eV": {"zero-point": -0.09, "spin–orbit": 0.0}}, {"dissociative ionisation": "e⁻ + Ru(allyl)I(CO)2 → Ru(allyl)I(CO)⁺ + CO + 2 e⁻", "eV": {"ωB97M-V": 9.24, "PBE0-D3(BJ)": 9.36, "r²SCAN-D4": 9.44, "B2GP-PLYP-D3(BJ)": 9.44}, "agreement": "They agree on its sign, and span 0.20 eV (2% of ωB97M-V's).", "of_which_eV": {"zero-point": -0.08, "spin–orbit": -0.04}, "dissociation_energy_of_Ru(allyl)I(CO)2⁺_into_these_in_ωB97M-V_eV": 1.39}, {"dissociative ionisation": "e⁻ + Ru(allyl)I(CO)2 → Ru(allyl)I(CO) + CO⁺ + 2 e⁻", "eV": {"ωB97M-V": 15.46, "PBE0-D3(BJ)": 15.4, "r²SCAN-D4": 15.34, "B2GP-PLYP-D3(BJ)": 15.35}, "agreement": "They agree on its sign, and span 0.12 eV (1% of ωB97M-V's).", "of_which_eV": {"zero-point": -0.08, "spin–orbit": 0.0}, "dissociation_energy_of_Ru(allyl)I(CO)2⁺_into_these_in_ωB97M-V_eV": 7.61}, {"dissociative attachment": "e⁻ + Ru(allyl)I(CO)2 → Ru(allyl)I(CO)⁻ + CO", "eV": {"ωB97M-V": -0.75, "PBE0-D3(BJ)": -0.48, "r²SCAN-D4": -0.32, "B2GP-PLYP-D3(BJ)": -0.48}, "agreement": "They agree on its sign, and span 0.43 eV (57% of ωB97M-V's).", "of_which_eV": {"zero-point": -0.16, "spin–orbit": 0.01}, "dissociation_energy_of_Ru(allyl)I(CO)2⁻_into_these_in_ωB97M-V_eV": 1.32}, {"ion pair": "e⁻ + Ru(allyl)I(CO)2 → Ru(allyl)I(CO)⁻ + CO⁺ + e⁻", "eV": {"ωB97M-V": 13.47, "PBE0-D3(BJ)": 13.49, "r²SCAN-D4": 13.52, "B2GP-PLYP-D3(BJ)": 13.54}, "agreement": "They agree on its sign, and span 0.07 eV (1% of ωB97M-V's).", "of_which_eV": {"zero-point": -0.15, "spin–orbit": 0.01}}]}], "notes": ["In ωB97M-V the lowest dissociative ionisation here is e⁻ + Ru(allyl)I(CO)2 → Ru(allyl)I(CO)⁺ + CO + 2 e⁻, at 9.24 eV. It's the lowest in the other methods too.", "In ωB97M-V the lowest dissociative attachment here is e⁻ + Ru(allyl)I(CO)2 → Ru(allyl)(CO)2 + I⁻, at -0.88 eV. It's the lowest in the other methods too."]}, "structures": [{"species": "Ru(allyl)I(CO)2", "spin": "singlet", "spins_relaxed": ["singlet", "triplet", "quintet"], "starts_relaxed": {"by the learned potential": 38, "by DFT": 8}, "in_ωB97X-D3(BJ)": {"parts": [{"part": "Ru", "count": 1, "Hirshfeld_charge_e": 0.34}, {"part": "allyl", "count": 1, "distances_Å": {"Ru–C": [2.163, 2.187, 2.197]}, "Hirshfeld_charge_e": -0.02}, {"part": "I", "count": 1, "distances_Å": {"Ru–I": 2.616}, "Hirshfeld_charge_e": -0.31}, {"part": "CO", "count": 1, "distances_Å": {"Ru–C": 1.92}, "Hirshfeld_charge_e": 0.0}, {"part": "CO", "count": 1, "distances_Å": {"Ru–C": 1.804}, "Hirshfeld_charge_e": -0.02}], "angles_degrees": {"C–Ru–C": [89], "C–Ru–I": [94, 98], "C–Ru–allyl": [100, 136], "I–Ru–allyl": [126]}, "zero_point_energy_eV": 2.444, "atoms_Å": "Ru 0.000 0.000 0.000; C -0.612 -0.144 -2.105; C 0.720 -0.585 -1.981; C 1.047 -1.590 -1.028; H -0.851 0.741 -2.699; H -1.435 -0.861 -1.983; H 1.524 0.035 -2.393; H 2.096 -1.832 -0.844; H 0.353 -2.432 -0.891; I -2.119 1.399 0.629; C 0.427 -0.395 1.830; O 0.685 -0.648 2.909; C 1.211 1.337 0.033; O 1.955 2.208 0.036"}}, {"species": "Ru(allyl)I(CO)2⁺", "spin": "doublet", "⟨S²⟩_in_ωB97M-V": 0.76, "spins_relaxed": ["doublet", "quartet"], "starts_relaxed": {"by the learned potential": 34, "by DFT": 3}, "in_ωB97X-D3(BJ)": {"parts": [{"part": "Ru", "count": 1, "Hirshfeld_charge_e": 0.41, "Hirshfeld_spin": 0.3}, {"part": "allyl", "count": 1, "distances_Å": {"Ru–C": [2.181, 2.208, 2.213]}, "Hirshfeld_charge_e": 0.22, "Hirshfeld_spin": 0.07}, {"part": "I", "count": 1, "distances_Å": {"Ru–I": 2.516}, "Hirshfeld_charge_e": 0.15, "Hirshfeld_spin": 0.61}, {"part": "CO", "count": 1, "distances_Å": {"Ru–C": 1.828}, "Hirshfeld_charge_e": 0.09, "Hirshfeld_spin": -0.01}, {"part": "CO", "count": 1, "distances_Å": {"Ru–C": 1.98}, "Hirshfeld_charge_e": 0.13, "Hirshfeld_spin": 0.03}], "angles_degrees": {"C–Ru–C": [90], "C–Ru–I": [95, 103], "C–Ru–allyl": [99, 125], "I–Ru–allyl": [130]}, "zero_point_energy_eV": 2.451, "atoms_Å": "Ru 0.000 0.000 0.000; C -0.078 -1.669 -1.450; C 1.185 -1.043 -1.544; C 1.241 0.354 -1.758; H -0.152 -2.713 -1.136; H -0.907 -1.303 -2.072; H 2.079 -1.574 -1.197; H 0.500 0.824 -2.421; H 2.203 0.871 -1.695; I -2.034 -0.708 1.301; C 1.193 -0.616 1.241; O 1.920 -1.021 2.012; C 0.310 1.858 0.612; O 0.512 2.920 0.930"}}, {"species": "Ru(allyl)I(CO)2⁻", "spin": "doublet", "⟨S²⟩_in_ωB97M-V": 0.75, "starts_relaxed": {"by the learned potential": 30, "by DFT": 3}, "in_ωB97X-D3(BJ)": {"parts": [{"part": "Ru", "count": 1, "Hirshfeld_charge_e": 0.2, "Hirshfeld_spin": 0.74}, {"part": "allyl", "count": 1, "distances_Å": {"Ru–C": [2.201, 2.243, 2.243]}, "Hirshfeld_charge_e": -0.33, "Hirshfeld_spin": 0.08}, {"part": "I", "count": 1, "distances_Å": {"Ru–I": 2.795}, "Hirshfeld_charge_e": -0.47, "Hirshfeld_spin": 0.11}, {"part": "CO", "count": 2, "distances_Å": {"Ru–C": 1.871}, "Hirshfeld_charge_e": -0.2, "Hirshfeld_spin": 0.03}], "angles_degrees": {"C–Ru–C": [96], "C–Ru–I": [93], "C–Ru–allyl": [131], "I–Ru–allyl": [97]}, "zero_point_energy_eV": 2.399, "atoms_Å": "Ru 0.000 0.000 0.000; C -0.202 1.733 1.409; C -1.461 1.406 0.856; C -2.025 0.115 0.958; H 0.115 1.281 2.357; H 0.235 2.708 1.177; H -1.866 2.076 0.090; H -2.935 -0.107 0.394; H -1.868 -0.482 1.866; I -0.483 1.252 -2.452; C -0.185 -1.714 -0.728; O -0.323 -2.778 -1.160; C 1.857 0.089 -0.210; O 3.007 0.158 -0.312"}}], "notes_on_the_results": {"doubts": ["The spin–orbit shift, which is only rough for a transition metal's ions, is 0.49 eV for e⁻ + Ru(allyl)I(CO)2 → Ru(allyl)(CO)2 + I⁺ + 2 e⁻."]}, "run_times": ["search over shapes, conformers and spins, with the learned potential OrbMol-v2, 2 runs (12 to 14 atoms): 76 to 103 s each on 4 vCPUs (AMD EPYC, Intel Xeon).", "ωB97X-D3(BJ) relaxations of a neutral species, with its vibrations, and its single points in four functionals and with spin–orbit coupling, and its ions at that structure, its Hartree–Fock orbitals and its dipole in small fields, in PySCF, 4 runs (6 to 14 atoms): 1,115 to 3,485 s each on 8 vCPUs (AMD EPYC, Intel Xeon).", "search over the ions' shapes, conformers and spins, with the learned potential OrbMol-v2, 5 runs (6 to 14 atoms): 32 to 130 s each on 4 vCPUs (AMD EPYC, Intel Xeon).", "ωB97X-D3(BJ) relaxations of a cation, with its vibrations, and its single points in four functionals and with spin–orbit coupling, in PySCF, 4 runs (6 to 14 atoms): 814 to 2,020 s each on 8 vCPUs (AMD EPYC).", "ωB97X-D3(BJ) relaxations of an anion, with its vibrations, and its single points in four functionals and with spin–orbit coupling, in PySCF, 4 runs (6 to 14 atoms): 954 to 3,246 s each on 8 vCPUs (AMD EPYC, Intel Xeon).", "ωB97X-D3(BJ) relaxations of a neutral species, with its vibrations, and its single points in four functionals and with spin–orbit coupling, and its ions at that structure, its Hartree–Fock orbitals and its dipole in small fields, in PySCF, 3 runs (1 to 8 atoms): 21 to 275 s each on 4 vCPUs (AMD EPYC).", "ωB97X-D3(BJ) relaxations of a cation, with its vibrations, and its single points in four functionals and with spin–orbit coupling, in PySCF, 3 runs (1 to 8 atoms): 26 to 130 s each on 4 vCPUs (AMD EPYC).", "ωB97X-D3(BJ) relaxations of an anion, with its vibrations, and its single points in four functionals and with spin–orbit coupling, in PySCF, 2 runs (1 to 8 atoms): 39 to 205 s each on 4 vCPUs (AMD EPYC).", "ωB97X-D3(BJ) relaxations of an anion, in PySCF (2 atoms): 14 s on 4 vCPUs (AMD EPYC)."]}